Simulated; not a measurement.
{"formula": "AlTaO4", "space_group": "C2/m", "property": "point defect", "of": {"defect": "O vacancy", "site": ["O", "4i", 0.1413, 0, 0.026]}, "method": {"name": "r²SCAN supercell at one k-point, searched from several starting structures in PBEsol, corrected for its size, and set against HSE06's band edges", "program": "VASP 6.6.1, with our DFT code for the band edges and the permittivity, our DFT code for the search for higher spins, and pydefect 0.10.1 for the correction", "known_error": "Seven anion vacancies' levels were 0.6 eV from measured ones on average; formation energies were 0.5 eV off for Schottky and Frenkel pairs, nearly all in halides, and a like calculation of neutral oxygen vacancies was 0.8 eV off."}, "notes": ["In such a compound of Ta, HSE06's gap may be too wide as well as too narrow, and the levels' depths err with it. The edges' error also passes into the formation energies of charged states, and of those with a shallow or localised carrier.", "The remaining notes are on the crystal's structure and ground state.", "A real form can lie above another if it is made at high pressure or temperature. DFT can also misrank two forms, as r²SCAN puts rutile above anatase, and hcp Co above bcc.", "In a wide-gap oxide of Ti, V, Nb, Ta, Mo or W, the gap in r²SCAN is typically 0 to 15% below the measured edge of absorption, by our tests."], "caution": "Some of these results are doubtful; see the notes after them.", "structure": {"cell": {"a": 12.131, "b": 3.779, "c": 6.457, "beta": 107.69}, "sites": [["Al", "4i", 0.2009, 0, 0.3208], ["Ta", "4i", 0.1057, 0, 0.7334], ["O", "4i", 0.0576, 0, 0.3646], ["O", "4i", 0.1413, 0, 0.026], ["O", "4i", 0.2623, 0, 0.642], ["O", "4i", 0.3585, 0, 0.2974]], "relaxed_in": "r²SCAN", "starting_structure": "a measured one from the Crystallography Open Database"}, "values": {"host_band_gap_eV": 5.74, "stable_charges": null, "transition_levels": [{"charges": "+2/+1", "above_valence_band_eV": null, "below_conduction_band_eV": null}, {"charges": "+1/0", "above_valence_band_eV": null, "below_conduction_band_eV": null}, {"charges": "0/-1", "above_valence_band_eV": null, "below_conduction_band_eV": null}], "formation_energy_with_fermi_level_at_valence_band_top_eV": {"+2": -5.31, "+1": -1.44, "0": null, "-1": 7.85}, "formation_energy_with_fermi_level_in_mid_gap_eV": 0.43, "growth_for_these_energies": {"favours_the_defect": "most", "chemical_potentials_from_elements_at_0_K_eV": {"O": -4.33}, "in_equilibrium_with": ["solid Al₂O₃ from the Materials Project", "solid Al₂Ta₆O₁₁ from our own calculations"]}, "opposite_growth": {"chemical_potentials_from_elements_at_0_K_eV": {"O": -1.1}, "in_equilibrium_with": ["O₂ gas at 1000 K and 1 bar"], "adds_to_formation_energy_eV": 3.23}, "unpaired_electrons": {"+2": 0, "+1": 1, "0": null, "-1": 1}, "capture_of_a_carrier": {"charge_before": 1, "captures": "hole", "zero_phonon_line_eV": 3.87, "relaxation_energy_eV": 1.67, "mean_phonon_energy_meV": 53, "huang_rhys_factor": 31.7, "classical_barrier_to_nonradiative_capture_eV": 0.72, "emission_peak_if_radiative_eV": 2.2, "emission_width_at_300_K_eV": 0.8}}, "ground_state": {"method": "r²SCAN", "program": "our DFT code", "energy_above_hull_meV_per_atom": 7, "magnetic_order": "none"}, "notes_on_the_results": {"notes": ["Charges from +2 to −2 were calculated, in a supercell of 96 atoms whose images lie 9.9 Å apart. There, at one mean-value k-point, away from Γ, VASP relaxed 14 defect structures with PBEsol, and then, with r²SCAN, the best at each charge that the defect held. A relaxation stops, often at its first step in the second functional, once it is predicted to gain under 4 meV more in the first or 8 meV in the second, and that gain is counted. One that runs out of steps may have up to 50 meV left. The size correction (after Kumagai and Oba) uses a static permittivity of 9.0 to 13.3 by axis. Of three sites it is on the one that is lowest at a charge of +2, by 0.09 and 0.92 eV in PBEsol. Its other charges were started only there, and on another site its levels may differ. Of the four sites that O has, only three were calculated.", "Aligned by the mean electrostatic potential, HSE06's valence-band top lies 0.76 eV below r²SCAN's, and its conduction-band bottom 0.33 eV above r²SCAN's, whose gap is 4.65 eV with the supercell's settings. These values leave out spin–orbit coupling, which hardly changes the ground state's gap. Unless it is said below, a deep level stays put while those edges move, so its depth changes by that edge's shift.", "At a charge of +2, its nearest Ta (at first 1.81 Å away) moves about 0.4 Å outwards, and its nearest Al (at first 1.82 Å away) moves about 0.3 Å outwards. At a charge of +1, with one unpaired electron and 65% of the atoms' spin on one Ta, its nearest Ta (at first 1.81 Å away) moves about 0.1 Å outwards, and its nearest Al (at first 1.82 Å away) moves about 0.1 Å outwards. At a charge of 0, its nearest Ta (at first 1.81 Å away) moves about 0.15 Å inwards, and its nearest Al (at first 1.82 Å away) moves about 0.35 Å inwards. At a charge of −1, with one unpaired electron and 70% of the atoms' spin on one Ta, its nearest Ta (at first 1.81 Å away) moves about 0.15 Å inwards, and its nearest Al (at first 1.82 Å away) moves about 0.55 Å inwards.", "Where a closed shell's last filled and first empty orbitals lay close in energy and were at least partly localised, our DFT code relaxed it in r²SCAN both without spin and as a triplet. For the charge of −2, where they lay 0.06 eV apart, the triplet puts an electron into the conduction band, and so isn't counted as a state of the defect; its total energy is 0.20 eV lower than the closed shell's. With the true, wider gap the defect might hold such a triplet, so the spin at −2 is unsure in r²SCAN. No state with opposed spins and no net moment was sought.", "For the charge of −2 the higher spin is passed over only for how its spread carriers are counted. With the true, wider gap the defect might hold them otherwise than in r²SCAN, and that spin might then be the lower. So the energy at a charge of −2 turns on that, and isn't settled.", "At a charge of +1 the defect can capture a hole from the valence-band top, which frees 3.87 eV. The atoms then move, by 5.0 amu^½ Å in mass-weighted distance, and give 1.67 eV to phonons, so the emission peaks at 2.20 eV. Of that relaxation, 0.42 eV is the correction for the cell's size, mostly for the ions' polarisation beyond it. The motion and its forces are only those within the cell. By the forces that set off that motion, the phonons' mean energy is 53 meV, and so the Huang–Rhys factor is 32. That makes the band 0.70 eV wide at half its height in the cold, and 0.80 eV at 300 K. The two states' parabolas cross 0.72 eV up, which is the classical barrier to capture without light. Any error in HSE06's gap passes into these energies. Stiff modes rule the phonons' mean energy, so the Huang–Rhys factor is a lower bound. The hole is taken from its band's edge, though by this method it first traps itself in this crystal, by 0.71 eV, which would lower the zero-phonon line by as much. In our tests in GaN, this method's emission peaks were 0.15 to 0.9 eV too low.", "This method gives each carrier all of its band edge's move from r²SCAN to HSE06, or none of it, though a carrier may really take a part. Carriers in a wide orbital are given all of it, which raises the calculated state by 0.7 eV at a charge of −2, and may be too much. So the energy at a charge of −2 turns on that, and isn't settled.", "A separate search, for the crystal's neutral vacancies, which our DFT code relaxed from a learned potential's guesses, found this defect lower at a charge of 0, though perhaps on another site. So a stable charge or a level may be missing or wrong here.", "These numbers aren't settled, and are only for information. With the Fermi level at the valence-band top, the formation energy came out at 14.47 eV at a charge of −2.", "O₂ is taken as no richer than at 1000 K and 1 bar, and all else is at 0 K. With the Fermi level near enough to the valence-band top its energy is below zero, so it would form until it had pushed the Fermi level back.", "At some charges this defect may have a lower structure than the one that is described here, on this site or another. So the values that this is likeliest to change aren't given, and the others are for the structures that were found.", "The remaining notes are on the crystal's structure and ground state.", "The crystal lies 7 meV per atom above another structure of this formula, a measured one (COD 9004254) in space group Pbcn."]}, "run_times": {"this_property": ["Our DFT code, r²SCAN single point (12 atoms, 72 k-points): 5 s on 4 vCPUs (Intel Xeon Platinum 8375C).", "Our DFT code, HSE06 single point with band energies (12 atoms, 36 k-points, bands at 7 k-points): 35 s on 16 vCPUs (AMD EPYC).", "Our DFT code, r²SCAN single point with band energies (12 atoms, 128 k-points, bands at 4 k-points): 8 s on 4 vCPUs (AMD EPYC).", "Our DFT code, r²SCAN DFPT Γ-point phonons, permittivity and Born charges with their ground state (12 atoms, 72 k-points, further k-points of its own for the field's response): 15 s on 16 vCPUs (AMD EPYC).", "pydefect, finite-size charge corrections, 18 runs: 2 to 3 s each on 4 vCPUs, summing to 45 s.", "Our DFT code, r²SCAN relaxation of a supercell's atoms, to compare its spins, 2 runs (95 atoms, 1 k-point): 2.9 min (2 steps) and 6.5 min (spin-polarised, 3 steps) on 4 vCPUs (Intel Xeon).", "Its runs, timed or not, include those on the perfect crystal, and any on an element, but not those behind its hull of competing phases."]}}